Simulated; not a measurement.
{"formula": "GaVO4", "space_group": "Pnc2", "property": "second-order optical susceptibility", "method": {"name": "r²SCAN perturbation theory to third order, for the electrons at low frequency with the ions held", "program": "The DFT code, with our own scripts for the figures over directions", "known_error": "In our tests on 17 crystals with gaps over 1.5 eV in r²SCAN, a main entry was typically 15% from the one measured with infrared light and at worst 3 times it, in NaNO₂, and small entries were far rougher."}, "notes": ["The response has local fields but no excitons, and keeps r²SCAN's own gap, which is about 2.3 eV on its k-mesh, though a mesh can miss the band edges.", "d is half of χ⁽²⁾, in Voigt's notation with x, y and z along a, b and c. Symmetry, and Kleinman's at low frequency, gives the entries that aren't listed, and all change sign in the inverted crystal.", "A powder's d is Kurtz and Perry's root mean square over orientations, which ignores phase matching. The largest d is a size, without its sign.", "A direction in square brackets is a lattice vector's.", "The remaining notes are on the crystal's structure and ground state.", "In our tests on thirteen oxides of pentavalent V, the gap in r²SCAN was from 13% narrower than the measured one to 30% wider, and more often wider."], "structure": {"cell": {"a": 4.766, "b": 4.408, "c": 5.573}, "sites": [["Ga", "2a", 0, 0, 0], ["V", "2b", 0.5, 0, 0.3549], ["O", "4c", 0.1861, 0.2186, 0.2766], ["O", "4c", 0.3393, 0.7435, 0.5409]], "relaxed_in": "r²SCAN", "starting_structure": "a calculated one from the Alexandria database"}, "values": {"powder_d_pm_per_V": 20.3, "largest_d_with_pump_and_harmonic_polarised_alike_pm_per_V": 28.0, "light_polarised_for_that_d": "along [011]", "d_pm_per_V": {"d33": -23.9, "d32": -18.1, "d31": -11.7}, "refractive_indices_for_light_polarised": {"along a": 2.524, "along b": 2.62, "along c": 2.335}, "miller_ratio_pm_per_V": 0.142}, "ground_state": {"method": "r²SCAN", "program": "dft", "energy_above_hull_meV_per_atom": 43, "magnetic_order": "none"}, "notes_on_the_results": {"notes": ["Miller's ratio is the powder's d over the cube of the mean linear susceptibility. The run bounds its own numerical error at 0.17 pm/V in an entry of d.", "The remaining notes are on the crystal's structure and ground state.", "The crystal lies 43 meV per atom above another structure of this formula, one built by analogy with a form of InVO₄, in space group Cmcm."]}, "run_times": {"this_property": ["r²SCAN DFPT Raman tensors and χ⁽²⁾ with their ground state (12 atoms, 100 k-points, further k-points of its own for the field's response): 44 s on 16 vCPUs (Intel Xeon)."]}}